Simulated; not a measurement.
{"series": "Guests put into the same voids of amorphous W₃₆Si₁₄N₅₀, in which only the guest changes", "guest": "Al", "host": "amorphous W₃₆Si₁₄N₅₀", "what": "One extra Al atom, put in turn into each cell's roomiest void and the roomiest that lies 4.5 Å or more from that, and the lowest way that was found out of the place in which it comes to rest. That can be the site of a host atom, which it has pushed away. These are single hops, often uphill or with neighbours moving too, and not a path across the film.", "method": "Plane-wave PAW DFT in our DFT code, in neutral cells at the host's own lattice, with a Gaussian smearing of 0.1 eV and no vibrational terms. r²SCAN relaxed the atoms to about 0.025 eV/Å, and ran climbing-image elastic bands to 0.06, at the one k-point (¼, ¼, ¼) and without the program's default test that a top has only one unstable direction. Its energies are single points with a search for lower electronic states, on a shifted 2×2×2 mesh, with a smooth cutoff centred on 510 eV, and are extrapolated to no smearing. PBEsol and RPBE have the same structures, scaled to the host's volume in that functional, with no relaxation or search of their own, so a very low barrier can come out negative. They start from r²SCAN's state, or for a foreign guest from V to Ni afresh, with a moment on it.", "search": "The learned potential PET-MAD-S 1.6 let the guest fall, up to six times, to any lower state that it found within 2 Å or behind a barrier under 0.3 eV. It then pulled it in up to 16 directions until it rested in a well 2 Å or more away, and relaxed up to six of those paths. r²SCAN ran up to four of the lowest. From r²SCAN's start, another learned potential then made bands to up to 32 points around the guest, and r²SCAN ran up to three of the lowest. Where r²SCAN met a lower start, both searches proposed again from there, for up to six rounds in all. r²SCAN's lowest band from the last start that moves the guest 1.8 Å or more is given, with any that ends in a well preferred.", "definitions": "The solution energy is the cell's with the guest, less the host's and that of an atom of the guest's element. Where the host relaxed to a lower state once the guest was taken out, that state is the reference (host_settled_by_eV). The barrier is the path's top over its start, and the top over the element is the sum of those two. Any settling of the glass along the path counts in its top and end. Where the guest's resting place includes the chief moves of a still lower state, which the same cell reached once a guest was taken out in another run, that one is the reference (host_settled_in_another_run_by_eV). An element's reference is its crystal, relaxed in each functional: face-centred cubic Al. A rate is (kT/h) exp(−barrier/kT), with that prefactor assumed, for a guest that is already at the start. It ignores the hop back, and so is no rate of diffusion. Neighbours lie within 0.45 Å of the sum of the two covalent radii. Charges and volumes are Bader's, and are null where the program warned of unstable basins at or beside the guest, and for Be, whose charges proved erratic. Moments are Hirshfeld's, and in a host that is otherwise no magnet a small one on the cell alone may be an artefact. atoms_near lists those within 3.6 Å of the guest, by their x, y and z from it in Å. band is at the one k-point, and gives each image's distance of the guest from its start in Å, and its energy in eV. Of the other bands, an unfinished one was usually stopped as too high, so its top is no saddle, and one to no well ends under 0.05 eV below its top. band's_warnings are the program's own codes. estimated_change_at_a_relaxed_volume_eV comes from the pressures and the bulk modulus, and isn't included in any value.", "lab_check": "This missed its check. It rests on three loose measurements of Cu's activation energy, with a mark of 25% on average. The last probably includes the energy of solution, and our mean top over the element is 58% under it. We found no value that we could use for amorphous Ta–N, Ta–Si–N, Ti–Si–N, W–N or a carbide. In 32 scored cases in metallic glasses the same barrier was on average 53% off, and too low in all. So these single hops' barriers and rates shouldn't be taken for those of long-range diffusion. No solution energy was checked.", "known_errors": "Sites differ, so in nitrides and carbides a case's mean solution energy has a standard error of about 0.24 eV (34% of its typical size), and its mean barrier one of 0.23 eV (18%). In other hosts those are 0.16 eV (26%) and 0.18 eV (16%). A missed path leaves a barrier too high, and a missed site leaves a solution energy too high and usually its barrier too low. A settling of the glass that no run exposed counts as binding, and leaves a solution energy too low. The later rounds of the search lowered the first round's top by over 0.1 eV in 161 of 791 voids. In 5% of hops the motion across the top is chiefly the host's, so the barrier of the guest's own step may differ. In 15 cases, a search twice as hard from another seed moved 90 solution energies by a mean of 0.24 eV (31% of their mean size): 22 down and 14 up by over 0.1 eV, and at worst by 2.0. It moved 88 barriers by a mean of 0.29 eV (22% of their mean size): 22 down and 24 up by over 0.1 eV, and at worst by 2.5. It moved those 15 cases' mean barriers by a mean of 0.16 eV (12% of their mean size). Going from the one k-point to the mesh moved 1309 barriers of voids and vacancies by a mean of 0.05 eV (5% of their mean size), and a 3×3×3 mesh then moved 16 voids' barriers by a mean of 0.02 eV (1% of their mean size). VASP's r²SCAN, on the same structures, differed from 23 barriers by a mean of 0.005 eV (0.5% of their mean size). The test of a top's order left 13 voids' barriers unchanged, 12 of them in metallic glasses. Three more, in trial cells of nitrides, gave no comparison, as the repeat found a lower start. No larger cell was tried.", "the_host": {"cells": "3 periodic cells with no surface, chosen from four or five for a low energy and no strong Bragg peak, though so small a cell can be partly ordered or demixed. Learned potentials quenched them from the melt (NEP89, under 1 GPa, at about 100 K/ps; PET-MAD-S 1.6 at about 200 K/ps), with springs to keep hot anions from pairing. The learned PET-MAD-S 1.6 annealed each briefly and kept whichever of 410 or more local disturbances, swaps of unlike atoms among them, lowered it, and r²SCAN relaxed it to about zero stress. Such a glass can still settle further, and a deposited film can be more porous, less pure or crystalline.", "atoms_in_a_cell": {"N": 56, "Si": 16, "W": 40}, "in_r²SCAN_without_spin": {"density_g_cm3": 10.64, "one_cell's_rough_bulk_modulus_GPa": 210, "states_at_the_Fermi_level_per_eV_and_atom": 0.23}}, "over_the_voids": {"solution_energy_eV": {"count": 6, "mean": {"r²SCAN": -1.12, "PBEsol": -1.0, "RPBE": -0.58}, "r²SCAN's_range": [-1.83, -0.57], "r²SCAN's_standard_error": 0.22, "methods'_agreement_beyond_0.05_eV": {"on_each_member's_sign": {"agree": 6, "disagree": 0}, "on_each_pair's_order": {"agree": 11, "disagree": 3, "too_close_to_tell": 1}}}, "barrier_eV": {"count": 6, "mean": {"r²SCAN": 1.34, "PBEsol": 1.21, "RPBE": 1.2}, "r²SCAN's_range": [0.9, 1.81], "r²SCAN's_standard_error": 0.16, "methods'_agreement_beyond_0.05_eV": {"on_each_member's_sign": {"agree": 6, "disagree": 0}, "on_each_pair's_order": {"agree": 12, "disagree": 1, "too_close_to_tell": 2}}}, "top_over_the_element_eV": {"count": 6, "mean": {"r²SCAN": 0.22, "PBEsol": 0.21, "RPBE": 0.62}, "r²SCAN's_range": [-0.83, 1.06], "r²SCAN's_standard_error": 0.34, "methods'_agreement_beyond_0.05_eV": {"on_each_member's_sign": {"agree": 5, "disagree": 0, "too_close_to_tell": 1}, "on_each_pair's_order": {"agree": 11, "disagree": 2, "too_close_to_tell": 2}}}}, "voids": [{"cell": 1, "solution_energy_eV": {"r²SCAN": -0.73, "PBEsol": -0.4, "RPBE": -0.13}, "barrier_eV": {"r²SCAN": 1.25, "PBEsol": 1.07, "RPBE": 1.18}, "top_over_the_element_eV": {"r²SCAN": 0.52, "PBEsol": 0.67, "RPBE": 1.05}, "end_over_start_eV": {"r²SCAN": 1.11, "PBEsol": 0.92, "RPBE": 1.08}, "log10_of_the_hop's_rate_per_s": {"100 °C": {"r²SCAN": -4.0, "PBEsol": -1.6, "RPBE": -3.1, "spread": 2.4}, "400 °C": {"r²SCAN": 3.8, "PBEsol": 5.1, "RPBE": 4.3, "spread": 1.3}}, "in_r²SCAN": {"start's_distance_from_the_void_Å": 1.8, "at_the_start": {"neighbours": {"N": {"count": 3, "shortest_Å": 1.82, "mean_Å": 1.87}, "W": {"count": 1, "shortest_Å": 2.82, "mean_Å": 2.82}}, "charge_e": 2.42, "volume_Å³": 6.4, "moment_μB": 0.0, "cell's_moment_μB": 0.2, "atoms_near": "N 0.02 0.86 -1.60; N 0.03 -1.88 -0.17; N 0.32 1.53 1.08; W 0.06 2.73 -0.71; N -2.04 2.04 -0.47; Si 1.21 -2.36 -1.35; N 1.36 -1.26 -2.72; N -0.35 0.14 3.39; N -3.28 -0.31 1.08; W -1.31 -3.23 0.47; W -1.72 0.36 -3.07; W 0.79 0.64 -3.41; N 2.87 -1.95 -0.92"}, "host_atoms_displaced_over_1_Å_at_the_start": {}, "rise_in_the_cell's_pressure_on_insertion_GPa": 0.28, "estimated_change_at_a_relaxed_volume_eV": {"solution_energy": 0.0, "barrier": 0.0}, "at_the_top": {"neighbours": {"N": {"count": 3, "shortest_Å": 1.81, "mean_Å": 1.85}, "W": {"count": 5, "shortest_Å": 2.89, "mean_Å": 3.08}}, "charge_e": 2.44, "volume_Å³": 5.4, "moment_μB": 0.0, "atoms_near": "N -0.68 0.20 -1.66; N 1.51 -0.83 0.74; N -1.30 1.20 0.63; N 1.87 1.61 0.29; W -1.64 1.86 -1.49; W 0.18 2.80 0.77; N 0.40 0.03 2.99; W 2.05 0.82 2.17; N 1.91 0.19 -2.44; N 1.14 -2.52 -1.61; Si 2.72 1.15 -1.24; W 2.14 -2.43 0.01; W -1.17 1.53 2.65; N -1.73 -2.71 -0.88; Si 1.30 -1.37 -2.93; N -2.15 -0.31 2.84; N -0.23 3.33 -1.30"}, "moving_most_across_the_top": "the guest", "at_the_end": {"neighbours": {"N": {"count": 4, "shortest_Å": 1.83, "mean_Å": 1.94}, "W": {"count": 3, "shortest_Å": 2.78, "mean_Å": 2.87}}, "charge_e": 2.47, "volume_Å³": 4.8, "moment_μB": 0.0}, "jump_Å": 2.3, "neighbours_left_behind": 1, "other_atoms_that_moved_over_1_Å": ["N 1.3"], "band": [[0.0, 0.0], [0.4, 0.16], [1.0, 0.97], [1.1, 0.38], [1.1, 0.32], [1.4, 0.77], [2.0, 1.27], [2.3, 1.13]], "other_bands'_tops_eV": ["1.46", "1.52", "1.48 (unfinished)", "2.30 (unfinished)"], "moved_with_spin": false, "rise_in_the_cell's_pressure_from_start_to_top_GPa": -0.53}}, {"cell": 1, "solution_energy_eV": {"r²SCAN": -0.57, "PBEsol": -0.58, "RPBE": -0.11}, "barrier_eV": {"r²SCAN": 1.26, "PBEsol": 1.32, "RPBE": 1.11}, "top_over_the_element_eV": {"r²SCAN": 0.69, "PBEsol": 0.75, "RPBE": 1.0}, "end_over_start_eV": {"r²SCAN": -0.19, "PBEsol": -0.17, "RPBE": -0.32}, "log10_of_the_hop's_rate_per_s": {"100 °C": {"r²SCAN": -4.1, "PBEsol": -5.0, "RPBE": -2.1, "spread": 2.9}, "400 °C": {"r²SCAN": 3.7, "PBEsol": 3.2, "RPBE": 4.8, "spread": 1.6}}, "in_r²SCAN": {"start's_distance_from_the_void_Å": 1.0, "at_the_start": {"neighbours": {"N": {"count": 4, "shortest_Å": 1.9, "mean_Å": 1.98}, "W": {"count": 1, "shortest_Å": 2.96, "mean_Å": 2.96}}, "charge_e": 2.49, "volume_Å³": 4.1, "moment_μB": 0.0, "atoms_near": "N -0.61 1.16 -1.38; N 1.71 -0.24 -0.80; N 0.75 0.69 1.67; N -0.91 -1.94 -0.10; N -2.02 1.00 0.86; Si -1.82 2.09 -0.59; Si 1.44 -1.36 -2.05; W -1.07 1.08 2.54; Si -0.98 0.38 -2.86; Si 2.43 1.36 1.40; Si -2.35 -1.82 -1.20; Si 2.62 1.15 -1.52; N 1.25 -2.38 1.83; N 0.21 -0.89 -3.18; N 1.53 -2.80 -1.09; W 2.75 -1.88 0.60; N -2.30 -0.67 -2.50; Si -1.77 -2.65 1.41; Si 0.07 -3.50 -0.56; N 3.24 -0.17 1.49"}, "host_atoms_displaced_over_1_Å_at_the_start": {}, "rise_in_the_cell's_pressure_on_insertion_GPa": -0.52, "estimated_change_at_a_relaxed_volume_eV": {"solution_energy": -0.01, "barrier": 0.01}, "at_the_top": {"neighbours": {"N": {"count": 3, "shortest_Å": 1.81, "mean_Å": 1.87}, "Si": {"count": 3, "shortest_Å": 2.55, "mean_Å": 2.66}, "W": {"count": 1, "shortest_Å": 3.23, "mean_Å": 3.23}}, "charge_e": 2.47, "volume_Å³": 4.4, "moment_μB": 0.0, "atoms_near": "N -1.38 0.08 -1.17; N 1.13 -1.36 -0.58; N 0.21 -0.27 1.91; N 2.41 0.78 0.27; Si 2.23 -0.14 -1.23; N 0.39 2.30 -1.09; Si 1.99 0.04 1.81; Si -2.62 0.81 -0.20; N -2.85 -0.23 1.24; N 0.38 2.48 1.86; N -2.03 2.39 0.29; Si -1.66 -0.89 -2.58; Si 0.78 -2.58 -1.71; W -1.68 -0.28 2.75; W 1.76 2.88 0.22; N 2.60 -1.55 1.92; W -1.25 2.94 -1.64"}, "moving_most_across_the_top": "the guest", "at_the_end": {"neighbours": {"N": {"count": 3, "shortest_Å": 1.84, "mean_Å": 2.01}, "Si": {"count": 1, "shortest_Å": 2.46, "mean_Å": 2.46}, "W": {"count": 4, "shortest_Å": 2.61, "mean_Å": 2.8}}, "charge_e": 2.27, "volume_Å³": 4.7, "moment_μB": 0.0}, "jump_Å": 3.53, "neighbours_left_behind": 4, "other_atoms_that_moved_over_1_Å": [], "band": [[0.0, 0.0], [0.5, 0.39], [1.0, 0.95], [1.5, 1.23], [1.8, 1.05], [2.1, 1.16], [2.6, 0.89], [3.1, 0.46], [3.4, 0.1], [3.5, -0.11]], "other_bands'_tops_eV": ["1.23", "1.23", "1.23", "1.23", "2.84 (unfinished)"], "moved_with_spin": false, "rise_in_the_cell's_pressure_from_start_to_top_GPa": 0.79}}, {"cell": 2, "solution_energy_eV": {"r²SCAN": -1.72, "PBEsol": -1.73, "RPBE": -1.31}, "barrier_eV": {"r²SCAN": 0.9, "PBEsol": 0.8, "RPBE": 0.8}, "top_over_the_element_eV": {"r²SCAN": -0.82, "PBEsol": -0.93, "RPBE": -0.51}, "end_over_start_eV": {"r²SCAN": 0.78, "PBEsol": 0.79, "RPBE": 0.78}, "log10_of_the_hop's_rate_per_s": {"100 °C": {"r²SCAN": 0.7, "PBEsol": 2.1, "RPBE": 2.1, "spread": 1.4}, "400 °C": {"r²SCAN": 6.4, "PBEsol": 7.2, "RPBE": 7.2, "spread": 0.8}}, "host_settled_by_eV": {"r²SCAN": 0.07}, "in_r²SCAN": {"start's_distance_from_the_void_Å": 0.6, "at_the_start": {"neighbours": {"N": {"count": 2, "shortest_Å": 1.84, "mean_Å": 1.87}, "W": {"count": 3, "shortest_Å": 2.79, "mean_Å": 2.89}}, "charge_e": 1.84, "volume_Å³": 8.1, "moment_μB": 0.0, "atoms_near": "N -1.06 1.49 -0.17; N 0.74 -0.47 -1.70; W -0.38 -2.23 1.63; N -0.11 -2.78 -0.29; Si 0.99 -2.22 -1.52; W 1.99 -0.64 2.03; N 1.52 2.36 -0.82; Si -0.18 2.78 -0.89; W 1.78 2.02 1.23; N 3.03 0.36 0.79; Si -2.76 1.60 -0.10; N -2.39 -1.43 1.57; N 0.23 -0.77 3.16; W 2.13 1.16 -2.26; W -2.21 -2.52 -0.21; N -1.86 -1.86 -2.12; N 0.38 2.25 2.64; N -3.37 0.35 -1.07"}, "host_atoms_displaced_over_1_Å_at_the_start": {}, "rise_in_the_cell's_pressure_on_insertion_GPa": 0.56, "estimated_change_at_a_relaxed_volume_eV": {"solution_energy": -0.02, "barrier": 0.0}, "at_the_top": {"neighbours": {"N": {"count": 1, "shortest_Å": 1.81, "mean_Å": 1.81}, "W": {"count": 3, "shortest_Å": 2.59, "mean_Å": 2.72}}, "charge_e": null, "moment_μB": 0.0, "atoms_near": "N -0.78 1.38 -0.88; N 0.43 -0.84 2.26; W -0.10 -2.47 0.80; W 2.30 -0.84 1.21; N -2.13 -1.58 0.72; W 2.11 1.85 0.37; N 0.69 2.11 1.77; Si -2.49 1.47 -0.88; N 1.18 -0.62 -2.72; Si 0.14 2.57 -1.73; N 0.21 -2.94 -1.15; N -2.87 1.28 0.81; N 3.32 0.17 -0.04; N 1.85 2.24 -1.66; W -1.88 -2.67 -1.08; Si 1.30 -2.33 -2.35; W 0.95 0.91 3.30; Si -3.31 -0.36 1.28; N -3.04 0.21 -1.90"}, "moving_most_across_the_top": "the guest", "at_the_end": {"neighbours": {"N": {"count": 4, "shortest_Å": 1.93, "mean_Å": 2.01}, "Si": {"count": 1, "shortest_Å": 2.71, "mean_Å": 2.71}, "W": {"count": 4, "shortest_Å": 2.71, "mean_Å": 2.9}}, "charge_e": 2.4, "volume_Å³": 4.8, "moment_μB": 0.0}, "jump_Å": 2.66, "neighbours_left_behind": 4, "other_atoms_that_moved_over_1_Å": [], "band": [[0.0, 0.0], [0.2, 0.25], [0.9, 0.87], [1.5, 0.7], [1.9, 0.63], [2.1, 0.64], [2.7, 0.71]], "band's_warnings": ["neb_end_point"], "other_bands'_tops_eV": ["0.87", "1.29 (unfinished)", "1.36 (unfinished)", "1.40 (unfinished)"], "moved_with_spin": false, "rise_in_the_cell's_pressure_from_start_to_top_GPa": 0.01}}, {"cell": 2, "solution_energy_eV": {"r²SCAN": -0.75, "PBEsol": -0.99, "RPBE": -0.37}, "barrier_eV": {"r²SCAN": 1.81, "PBEsol": 1.9, "RPBE": 1.61}, "top_over_the_element_eV": {"r²SCAN": 1.06, "PBEsol": 0.91, "RPBE": 1.24}, "end_over_start_eV": {"r²SCAN": 1.34, "PBEsol": 1.53, "RPBE": 1.18}, "log10_of_the_hop's_rate_per_s": {"100 °C": {"r²SCAN": -11.6, "PBEsol": -12.8, "RPBE": -8.9, "spread": 3.9}, "400 °C": {"r²SCAN": -0.4, "PBEsol": -1.1, "RPBE": 1.1, "spread": 2.2}}, "in_r²SCAN": {"start's_distance_from_the_void_Å": 1.3, "at_the_start": {"neighbours": {"N": {"count": 4, "shortest_Å": 1.92, "mean_Å": 1.99}, "W": {"count": 4, "shortest_Å": 2.67, "mean_Å": 2.87}}, "charge_e": 2.35, "volume_Å³": 4.7, "moment_μB": 0.0, "cell's_moment_μB": 0.4, "atoms_near": "N -1.68 0.56 -0.75; N 0.15 -1.25 -1.48; N 0.20 1.12 1.64; N 2.05 0.32 -0.46; W -0.21 -0.81 2.54; N -2.06 -0.78 1.54; Si -0.18 2.76 0.40; W 2.11 -1.57 -1.02; W -2.02 -1.20 -1.66; W 2.31 2.08 0.30; N -1.91 -2.51 -0.28; Si -0.53 -3.33 0.45; N 0.73 1.29 -3.07; W -3.19 0.79 0.89; W 0.19 -0.58 -3.45; N 1.10 -3.34 -0.31; W -2.03 2.66 -1.20; N -0.39 -2.86 2.12"}, "host_atoms_displaced_over_1_Å_at_the_start": {}, "rise_in_the_cell's_pressure_on_insertion_GPa": 0.24, "estimated_change_at_a_relaxed_volume_eV": {"solution_energy": 0.0, "barrier": -0.03}, "at_the_top": {"neighbours": {"N": {"count": 3, "shortest_Å": 1.82, "mean_Å": 2.13}, "Si": {"count": 2, "shortest_Å": 2.33, "mean_Å": 2.44}, "W": {"count": 4, "shortest_Å": 2.66, "mean_Å": 2.86}}, "charge_e": 2.29, "volume_Å³": 4.7, "moment_μB": 0.0, "atoms_near": "N 0.35 -0.46 -1.73; N -1.99 -1.08 0.28; N 0.15 1.98 -1.12; Si -0.89 0.72 2.03; N 1.82 -1.46 0.89; Si -0.55 0.98 -2.30; W -2.45 1.02 0.12; W 2.04 0.26 1.71; N 2.50 0.96 -0.22; W 2.48 -0.80 -1.29; N -2.16 0.86 -1.82; Si 1.71 2.42 -0.56; N -0.09 -3.10 -0.21; N -0.09 -0.57 3.14; W -0.05 -2.39 -2.13; W -0.91 3.34 0.07; W -2.18 -2.81 -0.34; N 1.14 3.32 0.77"}, "moving_most_across_the_top": "the guest", "at_the_end": {"neighbours": {"N": {"count": 3, "shortest_Å": 1.86, "mean_Å": 1.94}, "Si": {"count": 3, "shortest_Å": 2.38, "mean_Å": 2.45}, "W": {"count": 4, "shortest_Å": 2.59, "mean_Å": 2.82}}, "charge_e": 2.34, "volume_Å³": 4.3, "moment_μB": 0.0}, "jump_Å": 2.73, "neighbours_left_behind": 7, "other_atoms_that_moved_over_1_Å": [], "band": [[0.0, 0.0], [0.6, 0.36], [1.1, 0.55], [1.3, 0.55], [1.6, 1.16], [2.2, 1.85], [2.5, 1.58], [2.7, 1.35]], "other_bands'_tops_eV": ["1.85", "2.00", "2.00", "2.62 (unfinished)", "2.99 (unfinished)"], "moved_with_spin": false, "rise_in_the_cell's_pressure_from_start_to_top_GPa": 1.17}}, {"cell": 3, "doubts": ["Some of these results are doubtful; see the notes after them."], "solution_energy_eV": {"r²SCAN": -1.83, "PBEsol": -1.64, "RPBE": -1.06}, "barrier_eV": {"r²SCAN": 1.0, "PBEsol": 0.85, "RPBE": 1.03}, "top_over_the_element_eV": {"r²SCAN": -0.83, "PBEsol": -0.79, "RPBE": -0.03}, "end_over_start_eV": {"r²SCAN": 0.57, "PBEsol": 0.52, "RPBE": 0.47}, "log10_of_the_hop's_rate_per_s": {"100 °C": {"r²SCAN": -0.6, "PBEsol": 1.3, "RPBE": -1.0, "spread": 2.3}, "400 °C": {"r²SCAN": 5.6, "PBEsol": 6.7, "RPBE": 5.5, "spread": 1.2}}, "host_settled_by_eV": {"r²SCAN": 0.78}, "in_r²SCAN": {"start's_distance_from_the_void_Å": 0.6, "at_the_start": {"neighbours": {"N": {"count": 4, "shortest_Å": 1.93, "mean_Å": 1.95}, "W": {"count": 3, "shortest_Å": 2.8, "mean_Å": 2.99}}, "charge_e": 2.48, "volume_Å³": 4.4, "moment_μB": 0.0, "atoms_near": "N -1.12 0.55 -1.48; N 1.91 0.12 0.29; N -1.37 0.19 1.36; N -0.42 -1.82 -0.61; W -0.07 -2.55 1.16; W -2.99 -0.57 0.33; W -1.74 -1.34 -2.18; Si 2.63 1.70 0.36; N -0.28 3.13 -0.58; W -0.79 2.24 -2.37; N -2.26 -2.35 1.15; W 2.45 -1.76 1.75; W 3.17 -1.24 -0.81; N 2.30 -0.92 -2.47; N 1.78 2.77 1.41"}, "host_atoms_displaced_over_1_Å_at_the_start": {}, "rise_in_the_cell's_pressure_on_insertion_GPa": -0.84, "estimated_change_at_a_relaxed_volume_eV": {"solution_energy": 0.01, "barrier": -0.01}, "at_the_top": {"neighbours": {"N": {"count": 5, "shortest_Å": 1.98, "mean_Å": 2.05}, "W": {"count": 4, "shortest_Å": 2.95, "mean_Å": 3.06}}, "charge_e": 2.5, "volume_Å³": 4.3, "moment_μB": 0.0, "atoms_near": "N 1.34 0.15 1.45; N 1.48 -0.85 -1.03; N -0.98 -1.64 0.58; N -1.90 0.75 -0.31; N 0.23 1.45 -1.68; N -1.06 -1.31 -2.33; W -2.49 -1.30 -0.90; W 2.62 -1.29 0.54; W 0.75 -0.59 -2.93; Si 1.98 1.72 1.70; W -1.64 2.59 -1.06; N 1.86 2.67 0.27; W -0.63 -2.36 2.35; N -0.87 3.19 0.81; N -2.18 0.22 2.85"}, "moving_most_across_the_top": "N, 2.2 Å from the guest", "at_the_end": {"neighbours": {"N": {"count": 5, "shortest_Å": 1.89, "mean_Å": 2.0}, "W": {"count": 3, "shortest_Å": 2.9, "mean_Å": 2.98}}, "charge_e": 2.52, "volume_Å³": 4.0, "moment_μB": 0.0}, "jump_Å": 2.07, "neighbours_left_behind": 4, "other_atoms_that_moved_over_1_Å": ["N 1.3"], "band": [[0.0, 0.0], [0.7, 0.69], [1.2, 0.38], [1.2, 0.82], [1.4, 1.09], [1.4, 0.95], [1.4, 0.98], [1.7, 0.88], [2.0, 0.59], [2.1, 0.63]], "band's_warnings": ["neb_end_point"], "other_bands'_tops_eV": ["1.22 (unfinished)", "1.65 (unfinished)"], "moved_with_spin": false, "rise_in_the_cell's_pressure_from_start_to_top_GPa": -0.57}, "notes_on_the_results": {"doubts": ["The host settled by 0.8 eV around this guest, so its cell is no longer quite the one that other guests met."]}}, {"cell": 3, "took_the_site_of_a_host_atom": "W", "solution_energy_eV": {"r²SCAN": -1.09, "PBEsol": -0.69, "RPBE": -0.49}, "barrier_eV": {"r²SCAN": 1.79, "PBEsol": 1.33, "RPBE": 1.44}, "top_over_the_element_eV": {"r²SCAN": 0.7, "PBEsol": 0.64, "RPBE": 0.95}, "end_over_start_eV": {"r²SCAN": 1.6, "PBEsol": 1.18, "RPBE": 1.27}, "log10_of_the_hop's_rate_per_s": {"100 °C": {"r²SCAN": -11.3, "PBEsol": -5.0, "RPBE": -6.5, "spread": 6.3}, "400 °C": {"r²SCAN": -0.3, "PBEsol": 3.2, "RPBE": 2.4, "spread": 3.5}}, "host_settled_in_another_run_by_eV": {"r²SCAN": 0.83}, "in_r²SCAN": {"start's_distance_from_the_void_Å": 2.9, "at_the_start": {"neighbours": {"N": {"count": 4, "shortest_Å": 1.82, "mean_Å": 1.92}, "W": {"count": 3, "shortest_Å": 2.89, "mean_Å": 3.06}}, "charge_e": 2.51, "volume_Å³": 3.9, "moment_μB": 0.0, "atoms_near": "N 0.74 -0.58 1.56; N -0.17 -1.30 -1.35; N -1.55 1.07 0.38; N 1.77 0.89 -0.53; N -0.13 1.77 -2.21; W 2.50 0.30 1.42; W -0.83 0.11 -2.99; W -0.81 2.93 0.89; W 1.82 0.98 -2.56; Si 1.04 -2.01 -2.41; Si 0.30 -1.37 3.01; W -2.06 -2.09 -1.60; W 0.97 3.10 -1.03; W -3.41 -0.40 0.39; N 2.40 -0.98 -2.34; N -0.18 2.36 2.65"}, "host_atoms_displaced_over_1_Å_at_the_start": {"Si": 1, "W": 3}, "rise_in_the_cell's_pressure_on_insertion_GPa": 1.16, "estimated_change_at_a_relaxed_volume_eV": {"solution_energy": -0.06, "barrier": -0.01}, "at_the_top": {"neighbours": {"N": {"count": 3, "shortest_Å": 1.81, "mean_Å": 1.97}, "Si": {"count": 1, "shortest_Å": 2.65, "mean_Å": 2.65}, "W": {"count": 2, "shortest_Å": 2.63, "mean_Å": 2.91}}, "charge_e": 2.36, "volume_Å³": 5.2, "moment_μB": 0.0, "atoms_near": "N 1.64 -0.39 0.67; N -0.66 1.34 -1.05; N -1.10 0.25 1.96; W -2.46 -0.47 -0.79; Si -1.65 -1.42 1.51; Si 1.32 -1.44 2.02; N 0.77 2.42 1.34; N -0.17 -2.29 1.78; N 0.84 -1.47 -2.51; W -0.15 3.18 -0.23; W 2.15 1.41 2.28; W -2.47 2.26 -0.94; W 3.54 0.18 0.24; N 3.08 0.69 -1.63; W -0.15 1.40 3.30; N 1.34 -0.26 3.32"}, "moving_most_across_the_top": "the guest", "at_the_end": {"neighbours": {"N": {"count": 4, "shortest_Å": 1.83, "mean_Å": 1.92}, "W": {"count": 4, "shortest_Å": 2.74, "mean_Å": 2.91}}, "charge_e": 2.48, "volume_Å³": 4.0, "moment_μB": 0.0}, "jump_Å": 1.99, "neighbours_left_behind": 4, "other_atoms_that_moved_over_1_Å": [], "band": [[0.0, 0.0], [0.1, 0.15], [0.1, 0.15], [0.4, 0.31], [0.8, 0.27], [1.1, 1.22], [1.5, 1.88], [2.0, 1.66]], "other_bands'_tops_eV": ["3.70 (unfinished)", "3.81 (unfinished)", "4.56 (unfinished)", "4.76 (unfinished)", "5.42 (unfinished)", "7.42 (unfinished)"], "moved_with_spin": false, "rise_in_the_cell's_pressure_from_start_to_top_GPa": 0.15}}], "run_times": ["a search for paths on the learned potential PET-MAD-S 1.6 (113 atoms): 4,721 s on 16 vCPUs (AMD EPYC).", "r²SCAN relaxations and elastic bands in our DFT code, for a guest in a void, 19 runs (113 atoms): 31 to 97 s each on one H200.", "searches for saddles and their ends with a learned potential, and not DFT, 9 runs (113 atoms): 32 to 130 s each on one shared H100.", "searches for lower electronic states, and single points in r²SCAN, PBEsol and RPBE, in our DFT code, 10 runs (112 to 113 atoms): 36 to 118 s each on one H200.", "a search for paths on the learned potential PET-MAD-S 1.6, 4 runs (113 atoms): 2,156 to 2,940 s each on 4 vCPUs (AMD EPYC).", "r²SCAN relaxation of an element's crystal in our DFT code (1 atoms): 6 s on 8 vCPUs (AMD EPYC).", "PBEsol relaxation of an element's crystal in our DFT code (1 atoms): 5 s on 8 vCPUs (AMD EPYC).", "RPBE relaxation of an element's crystal in our DFT code (1 atoms): 6 s on 8 vCPUs (AMD EPYC).", "searches for lower electronic states, and single points in r²SCAN, PBEsol and RPBE, in our DFT code (112 atoms): 33 s on one H100."]}